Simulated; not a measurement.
{"formula": "Pu2CS", "space_group": "R-3m", "property": "magnetic ground state among collinear orders", "method": {"name": "r²SCAN", "program": "dft", "known_error": "On compounds of Ce, Yb and the actinides in our tests, it told rightly whether a magnet has a net moment or is an antiferromagnet in 29 of 41, and gave moments to 30 of 43 that have no magnetic order."}, "notes": ["The moments are spins alone, and a site's is that within a sphere whose radius is about 0.4 of its atom's shortest bond.", "The values with spin–orbit coupling rest on a further run, with no atom moved and the spins started along c. All the others leave it out.", "A partly filled 5f shell has several states in r²SCAN, and a calculation can end in one that is up to 0.1 eV per atom above the lowest, with another gap and another ranking of the magnetic orders.", "The moments on plutonium are the spins alone, without the orbital moment, which opposes the spin and is usually as large or larger. The real moments on plutonium, and their order, may be quite different, or they may vanish. With five 5f electrons plutonium's real moment is about 1 μB at most, and with six it is zero, so a larger spin here doesn't mean a larger real moment.", "The fillings of the 5f orbitals in these states weren't compared, so some of the difference between them may not be a coupling of the spins.", "DFT can miss strong correlation in the 5f bands of plutonium, so the real states at the Fermi level may be quite different.", "The ground state's two gaps alone don't show whether spin–orbit coupling has inverted the bands.", "r²SCAN can give a metal moments that are too large, or that the real one lacks, and can choose the wrong order."], "caution": "Some of these results are doubtful; see the notes after them.", "structure": {"cell": {"a": 3.721, "c": 19.284}, "sites": [["Pu", "6c", 0, 0, 0.2627], ["C", "3a", 0, 0, 0], ["S", "3b", 0, 0, 0.5]], "relaxed_in": "r²SCAN", "starting_structure": "a calculated one from the Alexandria database"}, "values": {"magnetic_order": "antiferromagnetic", "kind_of_order_is_decided_in_this_method": true, "net_moment_μB_per_formula_unit": 0.0, "site_moments_μB": {"Pu": [4.34, -4.34], "C": [0.37, -0.37]}, "with_spin_orbit": {"sizes_of_spin_moments_μB": {"Pu": 4.14, "C": 0.34}}, "without_it_on_the_same_k_points": {"sizes_of_spin_moments_μB": {"Pu": 4.34, "C": 0.37}}, "list_of_orders": [{"order": "the ground state's order (spins opposed in none of the Pu–Pu pairs at 3.47 Å, all at 4.37 Å and all at 5.74 Å)", "energy_meV_per_magnetic_atom": -67}, {"order": "parallel spins", "energy_meV_per_magnetic_atom": 0}, {"order": "spins opposed in all of the Pu–Pu pairs at 3.47 Å, all at 4.37 Å and all at 5.74 Å", "energy_meV_per_magnetic_atom": 26}, {"order": "spins opposed in all of the Pu–Pu pairs at 3.47 Å, none at 4.37 Å and none at 5.74 Å", "energy_meV_per_magnetic_atom": 63}]}, "ground_state": {"method": "r²SCAN", "program": "dft", "energy_above_hull_meV_per_atom": 0}, "notes_on_the_results": {"notes": ["By their coarse meshes of k-points, the list's energies can be several meV off.", "Spins are parallel out to 3.72 Å, and opposed in all of the Pu–Pu pairs at 4.28 Å and in none at 5.09 Å. The spins form (001) layers 2.7 to 3.7 Å apart, two up and two down. The pairs that S bridges at over 140° are Pu–S–Pu at 5.67 Å (180°), all opposed.", "This is the lowest state found from nine collinear starts. The list's distances and energies, per Pu, are from rougher runs with fewer k-points, on the structure relaxed from parallel spins. With the two compared states relaxed and with the full k-points, this state lies 74 meV per Pu below parallel spins. The list leaves out further states, from +105 up.", "The ground state's bands, in r²SCAN, touch or overlap only slightly, and that functional can close a real gap."]}}